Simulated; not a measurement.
{"series": "Core levels of the products of the adsorption of MoCl5 on the close-packed faces of bare metals", "what_changes": "the metal", "about": "These values are gathered from the members' own records, and the series may have further members that aren't given here. A pair of members is compared in the methods that have both. The methods disagree on it if two put it in opposite orders, each by more than any stated margin, and it's otherwise too close to tell if one is within that margin. Signs are counted likewise. A percentage is null where the mean size is within the margin. Agreement between methods doesn't show that they're right.", "quantities": [{"quantity": "Mo 3d5/2 binding energy from the Fermi level, in eV", "methods_and_checks": ["Plane-wave PAW DFT in VASP 6.6.1, as the difference of total energies with and without a core hole, corrected on a surface for the hole's periodic images. Each functional takes the same structure, which r²SCAN+rVV10 in our DFT code relaxed, mostly from a learned potential's proposal. Each element's binding energies are tied to one measured line, so the functionals' agreement on their size shows little, and it's their changes between members that test them. The runs have a frozen core, and on our test molecules r²SCAN's 2p shifts of Al, Si, P and S were on average 6 to 7% larger than all-electron PySCF's, by up to 0.6 eV, and some metals' were off by as large a share or more. A small shift whose initial- and final-state parts nearly cancel can be off by a larger one. A member with unlike atoms of an element gives the sort that its note names. Unless the quantity names an element, that atom can be of another element from one member to the next, as the one that binds comes first. Outside metals each face has its own zero, its vacuum level, so a change of binding energy between faces includes that of their potentials, and spectra wouldn't show it as it stands. Members can differ in their site and coverage, and their own records have the known errors."], "members": [{"member": "bare Co(0001)", "note": "3d5/2 of Mo in Cl4Mo, bonded to 4 Cl, and to 5 Co of the surface; its own record has a doubt; its sort is unchecked against measurements", "r²SCAN": 227.91, "RPBE": 228.04, "PBEsol": 228.1}, {"member": "bare Mo(110)", "note": "3d5/2 of Mo in ClMo, bonded to Cl, and to 4 Mo of the surface; its sort is unchecked against measurements", "r²SCAN": 227.36, "RPBE": 227.34, "PBEsol": 227.35}, {"member": "bare Ta(110)", "note": "3d5/2 of Mo, bonded to 4 Ta of the surface; its sort is unchecked against measurements", "r²SCAN": 226.66, "RPBE": 226.71, "PBEsol": 226.75}, {"member": "bare W(110)", "note": "3d5/2 of Mo in Cl2Mo, bonded to 2 Cl, and to 4 W of the surface; its sort is unchecked against measurements", "r²SCAN": 227.59, "RPBE": 227.54, "PBEsol": 227.55}], "agreement": {"margin": 0.1, "all methods": {"on_each_member's_sign": {"agree": 4, "disagree": 0}, "on_each_pair's_order": {"agree": 6, "disagree": 0}}, "RPBE against r²SCAN": {"on_each_member's_sign": {"agree": 4, "disagree": 0}, "on_each_pair's_order": {"agree": 6, "disagree": 0}, "mean_difference": 0.0275, "mean_absolute_difference_as_percent_of_the_mean_size": 0.0, "mean_absolute_difference_in_changes_between_members_as_percent_of_their_mean_size": 15.3}, "PBEsol against r²SCAN": {"on_each_member's_sign": {"agree": 4, "disagree": 0}, "on_each_pair's_order": {"agree": 6, "disagree": 0}, "mean_difference": 0.0575, "mean_absolute_difference_as_percent_of_the_mean_size": 0.0, "mean_absolute_difference_in_changes_between_members_as_percent_of_their_mean_size": 19.8}}}, {"quantity": "Cl 2p3/2 binding energy from the Fermi level, in eV", "methods_and_checks": ["Plane-wave PAW DFT in VASP 6.6.1, as the difference of total energies with and without a core hole, corrected on a surface for the hole's periodic images. Each functional takes the same structure, which r²SCAN+rVV10 in our DFT code relaxed, mostly from a learned potential's proposal. Each element's binding energies are tied to one measured line, so the functionals' agreement on their size shows little, and it's their changes between members that test them. The runs have a frozen core, and on our test molecules r²SCAN's 2p shifts of Al, Si, P and S were on average 6 to 7% larger than all-electron PySCF's, by up to 0.6 eV, and some metals' were off by as large a share or more. A small shift whose initial- and final-state parts nearly cancel can be off by a larger one. A member with unlike atoms of an element gives the sort that its note names. Unless the quantity names an element, that atom can be of another element from one member to the next, as the one that binds comes first. Outside metals each face has its own zero, its vacuum level, so a change of binding energy between faces includes that of their potentials, and spectra wouldn't show it as it stands. Members can differ in their site and coverage, and their own records have the known errors."], "members": [{"member": "bare Co(0001)", "note": "2p3/2 of Cl, bonded to 3 Co of the surface; its sort is unchecked against measurements", "r²SCAN": 198.49, "RPBE": 198.55, "PBEsol": 198.59}, {"member": "bare Mo(110)", "note": "2p3/2 of Cl, bonded to 3 Mo of the surface; its sort is unchecked against measurements", "r²SCAN": 199.36, "RPBE": 199.39, "PBEsol": 199.45}, {"member": "bare Ta(110)", "note": "2p3/2 of Cl, bonded to 4 Ta of the surface; its sort is unchecked against measurements", "r²SCAN": 199.85, "RPBE": 199.85, "PBEsol": 199.88}, {"member": "bare W(110)", "note": "2p3/2 of Cl, bonded to 3 W of the surface; its sort is unchecked against measurements", "r²SCAN": 199.45, "RPBE": 199.5, "PBEsol": 199.53}], "agreement": {"margin": 0.1, "all methods": {"on_each_member's_sign": {"agree": 4, "disagree": 0}, "on_each_pair's_order": {"agree": 5, "disagree": 0, "too_close_to_tell": 1}}, "RPBE against r²SCAN": {"on_each_member's_sign": {"agree": 4, "disagree": 0}, "on_each_pair's_order": {"agree": 5, "disagree": 0, "too_close_to_tell": 1}, "mean_difference": 0.035, "mean_absolute_difference_as_percent_of_the_mean_size": 0.0, "mean_absolute_difference_in_changes_between_members_as_percent_of_their_mean_size": 4.8}, "PBEsol against r²SCAN": {"on_each_member's_sign": {"agree": 4, "disagree": 0}, "on_each_pair's_order": {"agree": 5, "disagree": 0, "too_close_to_tell": 1}, "mean_difference": 0.075, "mean_absolute_difference_as_percent_of_the_mean_size": 0.0, "mean_absolute_difference_in_changes_between_members_as_percent_of_their_mean_size": 5.3}}}, {"quantity": "shift from the substrate's own line, of a surface atom that the species has changed, in eV", "methods_and_checks": ["Plane-wave PAW DFT in VASP 6.6.1, as the difference of total energies with and without a core hole, corrected on a surface for the hole's periodic images. Each functional takes the same structure, which r²SCAN+rVV10 in our DFT code relaxed, mostly from a learned potential's proposal. Each element's binding energies are tied to one measured line, so the functionals' agreement on their size shows little, and it's their changes between members that test them. The runs have a frozen core, and on our test molecules r²SCAN's 2p shifts of Al, Si, P and S were on average 6 to 7% larger than all-electron PySCF's, by up to 0.6 eV, and some metals' were off by as large a share or more. A small shift whose initial- and final-state parts nearly cancel can be off by a larger one. A member with unlike atoms of an element gives the sort that its note names. Unless the quantity names an element, that atom can be of another element from one member to the next, as the one that binds comes first. Outside metals each face has its own zero, its vacuum level, so a change of binding energy between faces includes that of their potentials, and spectra wouldn't show it as it stands. Members can differ in their site and coverage, and their own records have the known errors."], "members": [{"member": "bare Co(0001)", "note": "2p3/2 of surface Co bonded to 9 Co, and to Mo of the species; its own record has a doubt; its sort is unchecked against measurements", "r²SCAN": 0.17, "RPBE": 0.24, "PBEsol": 0.25}, {"member": "bare Mo(110)", "note": "3d5/2 of surface Mo bonded to 10 Mo, and to Mo of the species; its sort is unchecked against measurements", "r²SCAN": -0.39, "RPBE": -0.39, "PBEsol": -0.39}, {"member": "bare Ta(110)", "note": "4f7/2 of surface Ta bonded to 10 Ta, and to Mo and Cl of the species; its sort is unchecked against measurements", "r²SCAN": 0.35, "RPBE": 0.32, "PBEsol": 0.32}, {"member": "bare W(110)", "note": "4f7/2 of surface W bonded to 10 W, and to Cl of the species; its sort is unchecked against measurements", "r²SCAN": -0.22, "RPBE": -0.21, "PBEsol": -0.19}], "agreement": {"margin": 0.1, "all methods": {"on_each_member's_sign": {"agree": 4, "disagree": 0}, "on_each_pair's_order": {"agree": 5, "disagree": 0, "too_close_to_tell": 1}}, "RPBE against r²SCAN": {"on_each_member's_sign": {"agree": 4, "disagree": 0}, "on_each_pair's_order": {"agree": 5, "disagree": 0, "too_close_to_tell": 1}, "mean_difference": 0.0125, "mean_absolute_difference_as_percent_of_the_mean_size": 9.7, "mean_absolute_difference_in_changes_between_members_as_percent_of_their_mean_size": 11.9}, "PBEsol against r²SCAN": {"on_each_member's_sign": {"agree": 4, "disagree": 0}, "on_each_pair's_order": {"agree": 5, "disagree": 0, "too_close_to_tell": 1}, "mean_difference": 0.02, "mean_absolute_difference_as_percent_of_the_mean_size": 12.4, "mean_absolute_difference_in_changes_between_members_as_percent_of_their_mean_size": 13.8}}}]}